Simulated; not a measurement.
{"step": "SiCl4* → SiCl3* + Cl*", "covered_by": "Si*, 3 in the cell, or 2.6 a nm²", "face": "NiSi(111)", "about": "Part of a network of reactions for the thermal atomic layer deposition of NiSi on itself. The slab was cut from the crystal at rev-vdW-DF2's lattice (a = 5.156, b = 3.364, c = 5.600 Å), and is 8.2 Å thick, with its lowest 57% of atoms held and Ni and Si outermost. In rev-vdW-DF2 it had the lowest surface energy, by only 1 to 3%, of 39 endings of 9 low-index faces that aren't polar, each in its smallest cell, at chemical potentials midway between those of the film's equilibria with its two neighbouring solids. In rev-vdW-DF2's tests of this slab with Cl, CO and an adatom, a finer k-mesh than the energies' moved an energy of adsorption by up to 0.01 eV (0.8%), a wider cell (where the site was the same) by 0.009 eV (0.7%), and more held layers by 0.03 eV (2.3%), where the percentages are of those energies' mean size.", "method": "Plane-wave PAW DFT in our DFT code. rev-vdW-DF2 made the structures and vibrations, from starts that learned potentials proposed, and r²SCAN+rVV10, optB88-vdW and RPBE are single points on those structures. optB88-vdW is close kin to rev-vdW-DF2, so their agreement shows little. RPBE has no dispersion, so it binds large fragments too weakly, to the slab and to each other. A star marks what is adsorbed. Energies are electronic, with no zero-point energy unless they say so. PET-MAD ran with D3 dispersion. The slab is Ni42Si48, with its lowest 51 atoms held, in a cell of 1.16 nm² by 27.5 Å, with a dipole correction. Its k-mesh is 2×2 shifted for structures and 3×3 shifted for energies, which are extrapolated from a Gaussian smearing of 0.2 eV. Each energy had a search for lower electronic states. rev-vdW-DF2's also tested for a magnet, and the other methods have spin only where it found one. In a bond or a structure the slab's atoms are marked (s) and the layer's (l), and z is from the slab's highest atom under the layer alone. Atoms count as bonded within 1.22 times the sum of their covalent radii plus 0.1 Å, and hollows of different stacking aren't told apart. Wavenumbers are with the slab held still, so by the reduced mass the stretch of a bond to one of its atoms is too low, by up to about half where that atom is much the lighter. The layer is held still too, so the stretch of a heavy atom's bond to one of its light atoms can be several times too low. The layer serves as the surface. Its atoms stay near their places in the lowest arrangement found in which all touch the slab, and none of the slab's moves by over about 1.8 Å. Each energy is taken against that layer alone. Whatever the equation names is added to the whole layer. Whether such a layer would form, or last at a process's temperature, isn't tested here. Each reactant and product is at its lowest found, in a cell of its own with the whole layer. But SiCl4* was sought by landing the free molecule, so a lower form may lie behind a barrier. A path may pass through such a form, and the values still count from the given one.", "the_layer_alone_in_rev-vdW-DF2": {"copies_by_their_bonds": {"Si to 2 Ni and 3 Si": 3}}, "search": "The learned potential PET-MAD began 18 scans and 40 guesses with the bonds half made, and refined the lowest. DFT tried 4 of its lowest paths, and a lower one may exist. Moves between sites are taken to be faster than the step.", "known_errors": ["Against 15 barriers of small molecules on Ru, Rh, Ir and NiAl, derived from measurements (three are those of functionals that match molecular beams, one of them RPBE), the mean absolute error was 0.41 eV (46% of the mean size) in rev-vdW-DF2, 0.50 (55%) in r²SCAN+rVV10, 0.35 (39%) in optB88-vdW and 0.16 (18%) in RPBE. On average rev-vdW-DF2 put the 7 from the gas 0.56 eV (77%) too low, the 5 splittings on the surface 0.29 eV (31%) too low and the 3 recombinations 0.28 eV (22%) too high. In rev-vdW-DF2, 29 differences between them of over 0.2 eV (0.87 on average) were 58% off, and 86% had the right sign. So rev-vdW-DF2 missed our pass mark (0.2 eV and 25%, with differences under 50% off and 85% right in sign). RPBE met it. Trends between faces are barely tested. No measured case had a halogen, a precursor or a large ligand, or was on Mo or a silicide.", "That check is of clean faces. Among spectators only two values were checked, water's binding among O on Ru and CO's barrier to burning among O on Rh (with 0.44 of a layer, against the measured 0.5), and the mean absolute error was 0.18 eV (20% of the mean size) in rev-vdW-DF2, 0.33 (37%) in r²SCAN+rVV10, 0.18 (21%) in optB88-vdW and 0.27 (30%) in RPBE. These are too few for a pass.", "A lower arrangement may exist. A fragment that is no step's reactant has seldom had such a start.", "Of 161 random states and tops on covered faces, a search twice as long from another seed found one lower by over 0.1 eV for 29 (18%), by 1.12 eV at most, and only a higher one for 25. It found one for 1 of the 2 that had none.", "In 14 random cases with no spin in the narrower cells, VASP's r²SCAN+rVV10 gave the saddles' heights over their two ends within 0.008 eV of this program's on average (1.0% of their mean size), and 0.04 eV at worst."], "outcome": "The top is a saddle that was converged on DFT's forces, with a negative curvature along its mode. DFT relaxations from its two sides gave the structures before and after it. Those could stop at 0.05 eV/Å, so either may be a shelf and no true minimum.", "top_above_the_reactants_eV": {"covered": {"rev-vdW-DF2": 0.63, "r²SCAN+rVV10": 0.76, "optB88-vdW": 0.65, "RPBE": 0.87, "range": "0.24 eV, 33% of their mean size (0.13 eV without RPBE)"}, "clean": {"rev-vdW-DF2": 0.52, "r²SCAN+rVV10": 0.6, "optB88-vdW": 0.55, "RPBE": 0.81}}, "top_above_the_free_molecule_eV": {"covered": {"rev-vdW-DF2": 0.22, "r²SCAN+rVV10": 0.33, "optB88-vdW": 0.11, "RPBE": 1.11, "range": "1.00 eV, 226% of their mean size (0.22 eV without RPBE)", "signs": "agree"}, "clean": {"rev-vdW-DF2": 0.11, "r²SCAN+rVV10": 0.17, "optB88-vdW": 0.03, "RPBE": 1.05}}, "rise_of_the_top_from_the_clean_face_eV": {"rev-vdW-DF2": 0.1, "r²SCAN+rVV10": 0.16, "optB88-vdW": 0.08, "RPBE": 0.06, "range": "0.10 eV, of values near zero (0.08 eV without RPBE)", "signs": "agree"}, "rates": {"about": "By transition-state theory, at kT/h over the highest in free energy of the top and the two sides, with no tunnelling, diffusion or count of equivalent paths. Where two fragments meet, a constant is per site, and is to be multiplied by both coverages. The adsorbate's atoms vibrate harmonically on a rigid slab, with imaginary modes and those under 50 cm⁻¹ raised to that, which understates the entropy of what is loosely bound. They leave out the layer's own vibrations and the entropy of its arrangements. The products apart have no energy here, so no rise to them is counted.", "°C": [200, 300, 400], "forward": {"rev-vdW-DF2_zero_point_change_to_the_top_eV": -0.03, "rev-vdW-DF2_prefactor_over_the_top_at_300_°C_per_s": "1.3e+12", "log10_rate_constant_per_s": {"rev-vdW-DF2": [5.7, 6.8, 7.6], "r²SCAN+rVV10": [4.3, 5.7, 6.7], "optB88-vdW": [5.5, 6.7, 7.5], "RPBE": [3.1, 4.7, 5.8], "range": [2.6, 2.1, 1.8], "range_without_RPBE": [1.4, 1.1, 0.9]}}, "from_the_gas": {"about": "Of an ideal gas that is trapped at every collision, and then either leaves or takes this step, on 15 sites a nm².", "collisions_per_site_and_s_at_10_Pa": [6200.0, 5600.0, 5200.0], "log10_chance_per_collision": {"rev-vdW-DF2": [-6.2, -5.6, -5.2], "r²SCAN+rVV10": [-7.4, -6.6, -6.0], "optB88-vdW": [-5.1, -4.7, -4.4], "RPBE": [-15.7, -13.5, -11.8], "range": [10.6, 8.8, 7.4], "range_without_RPBE": [2.3, 1.9, 1.6]}}}, "in_rev-vdW-DF2": {"apart": {"SiCl4*": "no bond to the slab", "Cl*": "Cl to 1 Si"}, "along_the_path": {"before": {"eV_against_the_top_on_the_structures_mesh": -0.64, "parting_Si2–Cl5_Å": 2.04, "bonded": "no bond to the slab"}, "top": {"eV_against_the_top_on_the_structures_mesh": 0.0, "parting_Si2–Cl5_Å": 2.19, "bonded": "Si to 1 Si"}, "after": {"eV_against_the_top_on_the_structures_mesh": -1.07, "parting_Si2–Cl5_Å": 3.48, "bonded": "Si to 1 Si; Cl to 1 Si"}}, "at_the_top": {"bonds_to_the_slab_Å": {"Si2–Si(l)": [2.51]}, "own_bonds_Å": {"Cl1–Si2": 2.09, "Si2–Cl3": 2.17, "Si2–Cl4": 2.1, "Si2–Cl5": 2.19}, "bader_charge_e": -0.39, "bader_charges_e": {"Cl1": -0.71, "Si2": 2.41, "Cl3": -0.69, "Cl4": -0.71, "Cl5": -0.69}, "work_function_eV": {"the_layer_alone": 4.85, "with_it": 5.83}, "wavenumbers_cm-1": "36i 18 28 33 69 81 130 137 190 206 223 283 406 471 502", "structure_Å": "Cl1 0.00 0.00 3.61; Si2 -0.75 1.89 3.11; Cl3 -2.89 1.81 2.78; Cl4 -0.95 2.73 5.02; Cl5 0.82 3.32 2.57; Si(l) -0.66 1.26 0.69"}}, "notes": ["SiCl4* is taken as it lands from the gas, with no full bond from its Si to the slab. A form with one may be much lower, and may be the one in which it lands on another face.", "The two faces' tops are bound in unlike ways, so their difference includes a change of path.", "In RPBE the reactant lies above the free molecule at this structure, so barriers and rates from that state mean little there."], "run_times": ["a search for a fragment's layers with the learned potential PET-MAD (111 atoms): 1,681 s on 16 vCPUs (AMD EPYC).", "anneals by molecular dynamics, and relaxations with a learned potential, and not DFT (93 atoms): 109 s on one shared H100.", "relaxations with a learned potential, and not DFT (93 atoms): 1 s on one shared H100.", "rev-vdW-DF2 relaxation of a slab in our DFT code, 2 runs (93 atoms): 56 to 58 s each on 16 vCPUs (AMD EPYC).", "rev-vdW-DF2 single point on a slab in our DFT code, with a search for lower electronic states, 4 runs (93 to 98 atoms): 30 to 417 s each on 16 vCPUs (AMD EPYC).", "a search for a fragment's poses with the learned potential PET-MAD (98 atoms): 709 s on 16 vCPUs (AMD EPYC).", "a search for a step's saddles with the learned potential PET-MAD (98 atoms): 1,538 s on 16 vCPUs (AMD EPYC).", "rev-vdW-DF2 search for a saddle and its ends in our DFT code, with the learned potential PET-MAD choosing the steps, 2 runs (98 atoms): 966 to 1,737 s each on 16 vCPUs (AMD EPYC, Intel Xeon).", "r²SCAN+rVV10 single point on a slab in our DFT code, with a search for lower electronic states, 2 runs (93 to 98 atoms): 235 to 434 s each on 16 vCPUs (AMD EPYC, Intel Xeon).", "optB88-vdW single point on a slab in our DFT code, with a search for lower electronic states, 2 runs (93 to 98 atoms): 59 to 71 s each on 16 vCPUs (AMD EPYC).", "RPBE single point on a slab in our DFT code, with a search for lower electronic states, 2 runs (93 to 98 atoms): 44 to 53 s each on 16 vCPUs (AMD EPYC).", "rev-vdW-DF2 force constants of an adsorbate by finite differences in our DFT code (98 atoms): 601 s on 16 vCPUs (AMD EPYC)."]}